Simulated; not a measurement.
{"formula": "Sr2YbReO6", "space_group": "Fm-3m", "property": "relaxed structure and formation energy", "method": {"name": "r²SCAN", "program": "dft", "known_error": "On oxides and halides in our tests, it missed measured formation enthalpies by 0.07 eV per atom and volumes by 1% on average."}, "notes": ["A learned potential took the relaxation's first steps, and DFT finished it. No distortion of lower symmetry was looked for, except any that an order of spins or orbitals brings, so the crystal may be unstable against one.", "The hull is built from a list of measured and predicted phases of these elements, in the same method. Most of those were relaxed by a learned potential and then loosely by DFT, which in a few left the potential's cell as it was.", "In our tests the cohesive energies of 22 transition metals missed by 0.4 eV per atom on average, and a compound carries its elements' errors in proportion.", "The states at the Fermi level are averaged over about 0.1 eV.", "The formation energy is relative to fcc Sr (ferromagnetic in r²SCAN, unlike the real metal; the moments lower that metal by about 8 meV per Sr atom), fcc Yb, hcp Re and O₂ molecules.", "A real form can lie above another if it is made at high pressure or temperature. DFT can also misrank two forms, as r²SCAN puts rutile above anatase, and hcp Co above bcc.", "r²SCAN binds trivalent Yb too weakly, by about 0.6 eV for each Yb atom beyond its usual error, and divalent YbCl₂ by 0.4, in our tests against measurement. It also puts Yb's filled 4f levels too high, which narrows the gap of a compound of divalent Yb or closes it.", "The calculation leaves out spin–orbit coupling, which is strong on Re, and can change or remove the moments, and with them the order and any gap.", "r²SCAN can give a metal moments that are too large, or that the real one lacks, and can choose the wrong order."], "caution": "Some of these results are doubtful; see the notes after them.", "values": {"formation_energy_eV_per_atom": -2.793, "energy_above_hull_meV_per_atom": 42, "cohesive_energy_eV_per_atom": 5.81, "band_gap_eV": 0.0, "states_at_fermi_level_per_eV_per_atom": 0.51, "unenhanced_sommerfeld_coefficient_mJ_per_K2_per_mol_of_atoms": 1.21, "density_g_per_cm3": 7.56, "volume_Å3_per_atom": 13.85, "magnetic_order": "ferrimagnetic", "kind_of_order_is_decided_in_this_method": false, "net_moment_μB_per_formula_unit": 1.0, "dimensions_of_bonding": 3, "is_polar": false, "nearest_neighbours_Å": {"Re–O": 1.93, "Yb–O": 2.17, "Sr–O": 2.91}, "neighbours": {"Sr": "12 O at 2.91 Å [SrO₁₂ cuboctahedron]", "Yb": "6 O at 2.17 Å [YbO₆ octahedron]", "Re": "6 O at 1.93 Å [ReO₆ octahedron]", "O": "1 Re at 1.93 Å, 1 Yb at 2.17 Å and 4 Sr at 2.91 Å"}, "shortest_distances_of_other_pairs_Å": {"Sr–Yb": 3.56, "Sr–Re": 3.56}, "lowest_mixture_of_other_formulas": [{"formula": "Sr11Re4O24", "space_group": "I4_1/a", "share_of_atoms": 0.65, "formation_energy_eV_per_atom": -2.702, "structure_is_from": "the Materials Project"}, {"formula": "Yb2O3", "space_group": "Ia-3", "share_of_atoms": 0.25, "formation_energy_eV_per_atom": -3.469, "structure_is_from": "the Materials Project"}, {"formula": "SrReO3", "space_group": "C2/m", "share_of_atoms": 0.083, "formation_energy_eV_per_atom": -2.375, "structure_is_by_analogy": true}, {"formula": "Re", "share_of_atoms": 0.017}], "energy_above_that_mixture_meV_per_atom": 28}, "structure": {"cell": {"a": 8.214}, "sites": [["Sr", "8c", 0.25, 0.25, 0.25], ["Yb", "4a", 0, 0, 0], ["Re", "4b", 0.5, 0.5, 0.5], ["O", "24e", 0.2645, 0, 0]], "relaxed_in": "r²SCAN", "before_relaxation": {"source": "a calculated one from the Materials Project", "space_group": "Fm-3m", "cell": {"a": 8.29}, "sites": [["Sr", "8c", 0.25, 0.25, 0.25], ["Yb", "4a", 0, 0, 0], ["Re", "4b", 0.5, 0.5, 0.5], ["O", "24e", 0.2674, 0, 0]]}}, "notes_on_the_results": {"notes": ["Through its 12 O, Sr shares faces with 6 Sr, 4 Yb and 4 Re, and corners with 12 Sr. Through its 6 O, Yb shares faces with 8 Sr, and corners with 6 Re. Through its 6 O, Re shares faces with 8 Sr, and corners with 6 Yb.", "The crystal lies 42 meV per atom above another structure of this formula, one built by analogy with a form of Sr₂CaReO₆, in space group P2_1/c. That structure has a formation energy of −2.835 eV per atom and 13.6 Å³ per atom, and is listed with 20 atoms in its primitive cell. On its own mesh of k-points, that structure's gap is zero in r²SCAN (a full calculation may find another magnetic order, and a gap that differs by about 1 eV).", "The relaxed crystal is itself among the listed phases, one from the Materials Project, and the Materials Project or the COD lists a sample in its space group.", "The magnetic order is undecided, since the lowest states are too close to rank with confidence.", "A distortion to a lower symmetry strains the crystal by up to 0.2%, which is averaged out in the structure that is given.", "Its bands and formation energy have no values with spin–orbit coupling, since the further runs for that didn't find the crystal's magnetic state again. Those runs have no gap, with the coupling or without it.", "With an open 4f shell on Yb, the crystal may really have a gap: in our tests r²SCAN left none in NaYbS₂, to which HSE06 gave 2.2 eV."]}, "run_times": {"relaxation_and_ground_state": ["r²SCAN single point, 19 runs: from 8 s (10 atoms, 6×6×6 k-mesh, light settings) to 2.7 min (20 atoms, 108 k-points, spin-polarised, light settings) on 4 vCPUs (AMD EPYC), summing to 19 min.", "r²SCAN single point, 6 runs (20 atoms, spin-polarised): from 34 s (108 k-points, light settings) to 14 min (360 k-points) on 16 vCPUs (AMD EPYC), summing to 20 min.", "r²SCAN relaxation, 7 runs (spin-polarised): from 40 s (10 atoms, 7×7×7 k-mesh, 5 steps) to 13 min (20 atoms, 360 k-points, 8 steps) on 16 vCPUs, summing to 29 min.", "r²SCAN single point with band energies, 2 runs (10 atoms, 9×9×9 k-mesh, spin-polarised): 47 s (bands at 22 k-points) and 67 s (bands at 153 k-points) on 16 vCPUs (AMD EPYC).", "r²SCAN single point with density of states (10 atoms, 5×5×5 k-mesh, 10×10×10 k-mesh for the density of states, spin-polarised): 27 s on 16 vCPUs (AMD EPYC).", "r²SCAN+SOC single point with density of states (10 atoms, 5×5×5 k-mesh, 10×10×10 k-mesh for the density of states): 4.6 min on 16 vCPUs (AMD EPYC).", "Together these used 16 vCPU-hours."]}}